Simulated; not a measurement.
{"formula": "CsPb2Br5", "space_group": "I4/mcm", "property": "the elastic constants, and the bulk, shear and Young's moduli, in a hybrid", "method": {"name": "small strains in a hybrid, starting from the crystal as relaxed in HSEsol", "program": "dft", "run_in": "HSEsol", "as_run": ["The DFT code strained the relaxed crystal in HSEsol. Its stresses are corrected for a coarse k-mesh by runs of r²SCAN."], "by_quantity": ["bulk modulus: HSEsol, Hill's mean"], "in_general": "The crystal is strained slightly along each independent direction, in the hybrid that relaxed it and its own magnetic order. Each cell's atoms are relaxed on a coarse k-mesh, and r²SCAN's change of stress on a fine one corrects for that, except in a magnetic or correlated insulator, or where a strain nearly closes r²SCAN's gap. The moduli are Hill's means at 0 K. The DFT code relaxes the crystal and each strained cell's atoms, and gives the stresses. Our own scripts combine them and fit the constants."}, "notes": ["The DFT code strained the relaxed crystal in HSEsol. Its stresses are corrected for a coarse k-mesh by runs of r²SCAN."], "caution": "Some of these results are doubtful; see the notes after them.", "structure": {"cell": {"a": 8.379, "c": 15.395}, "sites": [["Cs", "4a", 0, 0, 0.25], ["Pb", "8h", 0.1658, 0.6658, 0], ["Br", "4c", 0, 0, 0], ["Br", "16l", 0.1535, 0.6535, 0.3737]], "relaxed_in": "HSEsol", "starting_structure": "a calculated one from the Materials Project"}, "values": {"bulk_modulus_in_GPa": 15, "shear_modulus_in_GPa": 10, "Young's_modulus_in_GPa": 24}, "notes_on_the_results": {"notes": ["Elastic constants in GPa (atoms relaxed under strains of about 1%, x along a and y in the plane of a and b): C₁₁ = 35.6, C₁₂ = 19.4, C₁₃ = 7.8, C₃₃ = 14.5, C₄₄ = 8.7, C₆₆ = 16.8.", "A polycrystal, by Hill's mean: bulk modulus 15.0 GPa, shear modulus 9.5 GPa, Young's modulus 23.6 GPa, Poisson's ratio 0.24. The crystal is so anisotropic that the mean is only a rough guide, since Reuss's and Voigt's bounds put the bulk modulus between 12.8 and 17.3 GPa.", "Held at HSEsol's lattice and not its own, and with its atoms relaxed, r²SCAN gives a bulk modulus of 19.3 GPa and a shear modulus of 10.8 GPa."]}, "run_times": {"this_calculation": ["r²SCAN relaxation in a fixed cell for the elastic constants (16 atoms, 32 k-points, 4 steps): 17 s on 4 vCPUs (AMD EPYC).", "r²SCAN relaxation in a fixed cell for the elastic constants, 4 runs (16 atoms, 32 k-points, 4 steps): 10 to 17 s each on 16 vCPUs (AMD EPYC), summing to 53 s.", "HSEsol relaxation in a fixed cell for the elastic constants, 4 runs (16 atoms, 9 k-points): from 2.4 min (2 steps) to 4.0 min (3 steps) on 16 vCPUs, summing to 13 min.", "r²SCAN single point for the elastic constants, 8 runs (16 atoms): from 8 s (9 k-points) to 12 s (32 k-points) on 4 vCPUs (AMD EPYC), summing to 79 s.", "Together these used 3.9 vCPU-hours."]}}